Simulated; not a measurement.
{"formula": "PuAgCd", "space_group": "P-6m2", "property": "magnetic ground state among collinear orders", "method": {"name": "r²SCAN", "program": "dft", "known_error": "On compounds of Ce, Yb and the actinides in our tests, it told rightly whether a magnet has a net moment or is an antiferromagnet in 29 of 41, and gave moments to 30 of 43 that have no magnetic order."}, "notes": ["The moments are spins alone, and a site's is that within a sphere whose radius is about 0.4 of its atom's shortest bond.", "The values with spin–orbit coupling rest on a further run, with no atom moved and the spins started along c. All the others leave it out. A small change in an actinide's spin doesn't show that the coupling matters little.", "A partly filled 5f shell has several states in r²SCAN, and a calculation can end in one that is up to 0.1 eV per atom above the lowest, with another gap and another ranking of the magnetic orders. In our tests, r²SCAN's volumes for metals with moments on plutonium ran from 6% too small to 10% too large.", "The moments on plutonium are the spins alone, without the orbital moment, which opposes the spin and is usually as large or larger. The real moments on plutonium, and their order, may be quite different, and in many such metals they vanish. With five 5f electrons plutonium's real moment is about 1 μB at most, and with six it is zero, so a larger spin here doesn't mean a larger real moment.", "The fillings of the 5f orbitals in these states weren't compared, so some of the difference between them may not be a coupling of the spins.", "DFT can miss strong correlation in the 5f bands of plutonium, so the real states at the Fermi level may be quite different.", "r²SCAN can give a metal moments that are too large, or that the real one lacks, and can choose the wrong order."], "caution": "Some of these results are doubtful; see the notes after them.", "structure": {"cell": {"a": 5.084, "c": 2.997}, "sites": [["Pu", "1a", 0, 0, 0], ["Ag", "1d", "1/3", "2/3", 0.5], ["Cd", "1f", "2/3", "1/3", 0.5]], "relaxed_in": "r²SCAN", "starting_structure": "a calculated one from the Open Quantum Materials Database"}, "values": {"magnetic_order": "antiferromagnetic", "kind_of_order_is_decided_in_this_method": true, "net_moment_μB_per_formula_unit": 0.0, "site_moments_μB": {"Pu": [5.26, -5.26]}, "with_spin_orbit": {"sizes_of_spin_moments_μB": {"Pu": 5.03}}, "without_it_on_the_same_k_points": {"sizes_of_spin_moments_μB": {"Pu": 5.25}}, "list_of_orders": [{"order": "the ground state's order (spins opposed in none of the Pu–Pu pairs at 2.99 Å and 2/3 at 5.09 Å)", "energy_meV_per_magnetic_atom": -31}, {"order": "spins opposed in none of the Pu–Pu pairs at 2.99 Å and 1/3 at 5.09 Å", "energy_meV_per_magnetic_atom": -18.2}, {"order": "parallel spins", "energy_meV_per_magnetic_atom": 0}, {"order": "spins opposed in half of the Pu–Pu pairs at 2.99 Å and 2/3 at 5.09 Å", "energy_meV_per_magnetic_atom": 168}, {"order": "spins opposed in all of the Pu–Pu pairs at 2.99 Å and 2/3 at 5.09 Å", "energy_meV_per_magnetic_atom": 259}]}, "ground_state": {"method": "r²SCAN", "program": "dft", "energy_above_hull_meV_per_atom": 0}, "notes_on_the_results": {"notes": ["By their coarse meshes of k-points, the list's energies can be several meV off.", "Spins are parallel out to 3.00 Å, and opposed in 2/3 of the Pu–Pu pairs at 5.08 Å and in 2/3 at 5.90 Å. The spins form alternating (100) layers, 4.4 Å apart.", "This is the lowest state found from seven collinear starts. The list's distances and energies, per Pu, are from rougher runs with fewer k-points, on the structure relaxed from parallel spins. With the two compared states relaxed and with the full k-points, this state lies 27 meV per Pu below parallel spins. The list leaves out further states, from +196 up."]}}